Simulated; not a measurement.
{"formula": "Ti2FeNi", "space_group": "P4/mmm", "property": "electric field gradients and quadrupole couplings", "method": {"name": "r²SCAN", "program": "our DFT code", "known_error": "In our tests on 74 crystals, none a known magnet or with a U, 83 quadrupole couplings lay typically 10% from the measured ones, but small ones can be far off, and in four salts with nearly degenerate d orbitals Fe's Mössbauer splittings were mostly 1.6 to 3 times too large."}, "notes": ["The gradients are for atoms at rest. Vzz is the tensor's principal value of largest size. A coupling is the size of eQVzz/h, for the isotope's tabulated quadrupole moment Q (Stone, IAEA, INDC(NDS)-0833, 2021).", "The gradient at Ni is less sure than the known error says. In our repeats of gradients over 0.3 × 10²¹ V/m² that passed our other checks, our DFT code's and VASP's sizes differed by over a quarter at 17 of 48 sites of Ni and 12 of 44 of Ir, against 4% of all others.", "The gradients are those of the magnetic state, whose order, uneven filling of the orbitals or slight distortion can give a site a gradient or an asymmetry that the structure's symmetry forbids. Where it makes a site's atoms differ, the largest is given. An NQR line leaves out the hyperfine field of that order, which would split it.", "The remaining notes are on the crystal's structure and ground state.", "r²SCAN puts the magnetic metals Cr, Fe and Co too low in energy beside many of their compounds, so one that has been made can seem unstable, most of all where that element is among its competing phases.", "r²SCAN can give a metal moments that are too large, or that the real one lacks, and can choose the wrong order."], "caution": "Some of these results are doubtful; see the notes after them.", "values": {"sites": {"Ti": {"Vzz_1e21_V_per_m2": 1.16, "asymmetry": 0.65, "Vzz_axis": "at right angles to c", "isotope": "49Ti", "quadrupole_coupling_size_MHz": 6.94, "highest_NQR_line_MHz": 1.42}, "Fe": {"Vzz_1e21_V_per_m2": -1.93, "asymmetry": 0.0}, "Ni": {"Vzz_1e21_V_per_m2": 0.34, "asymmetry": 0.0, "isotope": "61Ni", "quadrupole_coupling_size_MHz": 1.33, "highest_NQR_line_MHz": 0.663}}}, "structure": {"cell": {"a": 4.191, "c": 3.036}, "sites": [["Ti", "2e", 0, 0.5, 0.5], ["Fe", "1a", 0, 0, 0], ["Ni", "1c", 0.5, 0.5, 0]], "relaxed_in": "r²SCAN", "starting_structure": "a calculated one from the Alexandria database"}, "ground_state": {"method": "r²SCAN", "program": "our DFT code", "energy_above_hull_meV_per_atom": 36, "magnetic_order": "ferrimagnetic"}, "notes_on_the_results": {"notes": ["At Fe and Ni, a coarser mesh of k-points may change the gradient by up to a quarter, or by 0.04 × 10²¹ V/m² where it is small."]}, "run_times": {"this_property": ["Our DFT code, r²SCAN single point with electric field gradients, 2 runs (4 atoms, spin-polarised): 36 s (7,056 k-points) and 2.4 min (18,050 k-points) on 16 vCPUs (Intel Xeon)."]}}